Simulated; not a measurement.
{"fragment": "Ni(CH2CCH2)Cp", "formula": "NiC8H9", "abbreviations": {"Cp": "cyclopentadienyl, C5H5"}, "face": "δ-Ni₂Si(100)", "about": "Part of a network of reactions for the thermal atomic layer deposition of Ni2Si on itself. The slab was cut from the crystal at rev-vdW-DF2's lattice (a = 5.016, b = 3.715, c = 7.040 Å), and is 6.9 Å thick, with its lowest 44% of atoms held and Ni outermost. In rev-vdW-DF2 it had the lowest surface energy, by only 1 to 3%, of 57 endings of 9 low-index faces that aren't polar, each in its smallest cell, at chemical potentials midway between those of the film's equilibria with its two neighbouring solids. In rev-vdW-DF2's tests of this slab with Cl, CO and an adatom, a finer k-mesh than the energies' moved an energy of adsorption by up to 0.007 eV (0.5%), a wider cell (where the site was the same) by 0.009 eV (0.7%), and more held layers by 0.07 eV (5.0%), where the percentages are of those energies' mean size. The film is taken to be this form of the crystal, though it may grow in another, or be amorphous.", "method": "Plane-wave PAW DFT. rev-vdW-DF2 made the structures and vibrations, from starts that learned potentials proposed, and r²SCAN+rVV10, optB88-vdW and RPBE are single points on those structures. optB88-vdW is close kin to rev-vdW-DF2, so their agreement shows little, and RPBE has no dispersion, so it binds large fragments too weakly. A star marks what is adsorbed. Each fragment is alone in its cell on a clean face, where a film that grows is crowded and rough. Energies are electronic, with no zero-point energy unless they say so. The slab is Ni48Si24, with its lowest 32 atoms held, in a cell of 1.05 nm² by 22.5 Å, with a dipole correction. Its k-mesh is 2×2 shifted for structures and 3×3 for energies, which are extrapolated from a Gaussian smearing of 0.2 eV. Each energy had a search for lower electronic states. rev-vdW-DF2's also tested for a magnet, and the other methods have spin only where it found one. Free molecules and solids were relaxed in rev-vdW-DF2 too, in cells and meshes of their own, and each method has one cutoff for them and the slab. Atoms count as bonded within 1.22 times the sum of their covalent radii plus 0.1 Å, and hollows of different stacking aren't told apart. Wavenumbers are with the slab held still, so by the reduced mass the stretch of a bond to one of its atoms is too low, by up to about half where that atom is much the lighter.", "search": "The learned potential PET-MAD relaxed 112 starts, which were made by docking it at random sites. It then tried 96 changes to the lowest. Another learned potential relaxed 144 more starts. DFT relaxed 5 of the proposed structures.", "known_errors": ["Against 9 binding energies of H, O and small molecules on Ru, Rh and Ir, derived from measurements, the mean absolute error was 0.33 eV (29% of the mean size) in rev-vdW-DF2, 0.49 (43%) in r²SCAN+rVV10, 0.33 (29%) in optB88-vdW and 0.29 (25%) in RPBE. In rev-vdW-DF2, all of them were too strong. RPBE's error is mostly that of NH₃ and two alkanes, which it binds too weakly or not at all. In rev-vdW-DF2, 7 differences between them of over 0.2 eV (0.61 on average) were 25% off, and 100% had the right sign. So rev-vdW-DF2 missed our pass mark (0.2 eV and 25%, with differences under 50% off and 85% right in sign). Trends between faces are barely tested. No measured case had a halogen, a precursor or a large ligand, or was on Mo or a compound.", "In all 26 whole reactions that were checked against tabulated enthalpies (of metal halides, carbonyls and RuO₄), all four methods put the way from the gaseous precursor to the film too far uphill, by a mean 1.6 to 1.9 eV a molecule (47% to 57% of the mean size). Their spread doesn't show this error, and how it's shared among the steps is unknown.", "A random 75 early fragments were searched again, about three times as hard and from another seed. In rev-vdW-DF2 that found a state over 0.1 eV lower (3% of a mean formation energy) in 6 of them, by at most 0.8 eV. The larger ones among them had had about 50 to 65 starts on PET-MAD, where later ones have 112."], "first_starts_that_became_something_else_on_PET-MAD": {"Ni(CH2CCH2)* + (Cp)*": 2, "Ni(CH2CCH)(Cp)* + H*": 1, "Ni(cyclo[CCHCHCHCH])(CH2CCH2)* + H*": 1, "Ni(cyclo[CH(C(CH2)2)CHCHCHCH])*": 1, "others": 1}, "formation_energy_eV": {"reaction": "Ni(solid) + 8 CH4(g) → Ni(CH2CCH2)(Cp)* + 11.5 H2(g)", "rev-vdW-DF2": 7.26, "r²SCAN+rVV10": 8.15, "optB88-vdW": 7.43, "RPBE": 10.02, "range": "2.76 eV, 34% of their mean size (0.89 eV without RPBE)", "signs": "agree"}, "in_rev-vdW-DF2": {"bonded": "Ni to 4 Ni and 2 Si; C to 1 Ni (×5); C to 2 Ni (×2)", "bonds_to_the_slab_Å": {"Ni1–Si(s)": [2.27, 2.32], "Ni1–Ni(s)": [2.52, 2.64, 2.72, 2.75], "C2–Ni(s)": [2.06], "C5–Ni(s)": [2.25], "C6–Ni(s)": [2.0], "C9–Ni(s)": [2.13], "C13–Ni(s)": [2.12], "C15–Ni(s)": [2.13, 2.22], "C17–Ni(s)": [2.13, 2.22]}, "own_bonds_Å": {"Ni1–C5": 1.95, "C2–C5": 1.4, "C5–C6": 1.47, "Ni1–C11": 2.03, "C9–C11": 1.46, "C11–C13": 1.46, "C13–C15": 1.45, "C9–C17": 1.45, "C15–C17": 1.51}, "bader_charge_e": -0.82, "bader_charges_e": {"Ni1": 0.14, "C2": -0.16, "C5": -0.22, "C6": -0.16, "C9": -0.11, "C11": -0.11, "C13": -0.11, "C15": -0.2, "C17": -0.2}, "work_function_eV": {"clean": 4.95, "with_it": 4.17}, "d_band_centre_of_the_bonded_atoms_when_clean_eV": -1.52, "largest_move_of_a_slab_atom_Å": 0.59, "wavenumbers_cm-1": "83 97 129 143 159 192 196 236 242 246 327 332 342 382 449 522 550 556 586 673 739 754 758 763 804 826 858 900 912 914 918 931 979 986 993 1019 1114 1156 1199 1276 1280 1313 1332 1391 1430 2622 2640 2914 2968 2978 3057 3073 3082 3090", "poses_and_their_eV_above_it_on_the_structures_mesh": [["Ni to 4 Ni and 2 Si; C to 2 Ni; C to 1 Ni (×6)", -0.01], ["Ni to 4 Ni and 2 Si; C to 1 Ni (×6); C to 2 Ni", -0.01], ["Ni to 4 Ni and 2 Si; C to 1 Ni (×5); C to 2 Ni (×2)", 0.0], ["Ni to 4 Ni and 2 Si; C to 1 Ni (×6); C to 2 Ni", 0.13]], "structure_Å": "Ni1 0.00 0.00 0.58; C2 2.51 0.46 2.10; H3 2.62 -0.62 2.20; H4 3.13 1.06 2.78; C5 1.31 1.01 1.61; C6 0.94 2.41 1.84; H7 -0.05 2.52 2.32; H8 1.70 3.02 2.35; C9 -0.52 -2.20 1.90; H10 0.34 -2.73 2.33; C11 -0.82 -0.81 2.24; H12 -0.34 -0.31 3.08; C13 -2.22 -0.59 1.92; H14 -2.80 0.23 2.36; C15 -2.81 -1.82 1.44; H16 -3.83 -2.12 1.82; C17 -1.72 -2.85 1.43; H18 -1.96 -3.89 1.81; Ni(s) -0.76 -0.72 -1.84; Ni(s) 0.99 1.13 -1.44; Si(s) 1.51 -1.10 -0.72; Si(s) -1.23 1.53 -0.66; Ni(s) -0.18 -2.61 -0.16; Ni(s) -2.64 -0.25 -0.13; Ni(s) 2.93 0.62 0.09; Ni(s) 0.41 3.09 0.03; Ni(s) -4.41 -2.03 0.03; Ni(s) -1.86 -4.46 0.03"}, "notes_on_the_results": {"doubts": ["It has a ring that lies on the slab, and holds its Ni by only one carbon, so it's well on the way to splitting."]}, "run_times": ["a search for a fragment's poses with the learned potential PET-MAD (90 atoms): 893 s on 16 vCPUs (AMD EPYC).", "relaxations with a learned potential, and not DFT (90 atoms): 24 s on one shared H100.", "rev-vdW-DF2 relaxation of a slab, 6 runs (72 to 90 atoms): 23 to 223 s each on 16 vCPUs (AMD EPYC).", "rev-vdW-DF2 single point on a slab, with a search for lower electronic states, 4 runs (72 to 90 atoms): 21 to 380 s each on 16 vCPUs (AMD EPYC).", "r²SCAN+rVV10 single point on a slab, with a search for lower electronic states, 2 runs (72 to 90 atoms): 89 to 173 s each on 16 vCPUs (AMD EPYC).", "optB88-vdW single point on a slab, with a search for lower electronic states, 2 runs (72 to 90 atoms): 32 to 61 s each on 16 vCPUs (AMD EPYC).", "RPBE single point on a slab, with a search for lower electronic states, 2 runs (72 to 90 atoms): 26 to 55 s each on 16 vCPUs (AMD EPYC).", "rev-vdW-DF2 force constants of an adsorbate by finite differences in the DFT code, 3 runs (90 atoms): 714 to 1,573 s each on 16 vCPUs (AMD EPYC, Intel Xeon)."]}